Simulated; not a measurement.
{"formula": "MgMo3S4", "space_group": "P-1", "property": "surface energy and band edges", "of": {"face": "(1 0 0)", "termination": "Mg, with S at 1.05 Å beneath it as cut"}, "method": {"name": "r²SCAN on a slab, with HSE06 for the band edges that are marked so", "program": "dft", "known_error": "In our tests on ten faces, ionisation energies were on average 0.4 eV off in HSE06 and 0.8 in r²SCAN, and up to 1.1 and 1.7 too low (MgO), and seven faces' affinities 0.3 and 0.4 eV off on average, and up to 0.9 and 1.2; the surface energy is untested."}, "notes": ["The cut isn't flat, but goes round some atoms.", "The cut breaks 9.2 Mg–S (2.47 to 2.68 Å) and 4.6 Mo–S (2.52 Å) bonds per nm², besides 4.6 Mg–S (3.01 Å) contacts, for the two new faces together.", "The slab is bare and stoichiometric. A learned potential (PET-OMat) chose its cut and starting positions, from which r²SCAN relaxed it, with its middle held. A reconstruction may have been missed.", "The remaining notes are on the crystal's structure and ground state.", "The gap in r²SCAN is typically 20 to 30% too narrow, by our tests."], "caution": "Some of these results are doubtful; see the notes after them.", "values": {"surface_energy_J_per_m2": 0.53, "ionisation_energy_eV": 4.75, "electron_affinity_eV": 3.41, "ionisation_energy_hse06_eV": 5.06, "electron_affinity_hse06_eV": 3.17, "gap_at_face_eV": 1.34, "tensile_surface_stress_averaged_over_directions_N_per_m": -1.7, "outer_atoms_move_out_from_slab_middle_A": {"Mg": -1.63}}, "structure": {"cell": {"a": 6.571, "b": 6.627, "c": 6.691, "alpha": 100.07, "beta": 90.94, "gamma": 98.09}, "sites": [["Mg", "2i", 0.0167, 0.209, 0.3973], ["Mo", "2i", 0.2306, 0.4043, 0.0438], ["Mo", "2i", 0.4164, 0.5313, 0.7359], ["Mo", "2i", 0.4589, 0.7718, 0.1039], ["S", "2i", 0.1441, 0.7061, 0.902], ["S", "2i", 0.2028, 0.1731, 0.7101], ["S", "2i", 0.2688, 0.6232, 0.3872], ["S", "2i", 0.364, 0.1384, 0.2106]], "relaxed_in": "r²SCAN", "starting_structure": "a calculated one from the Alexandria database", "slab": {"atoms": 48, "thickness_A": 19.5, "surface_cell": {"a": 6.63, "b": 6.69, "gamma": 100.1}}}, "ground_state": {"method": "r²SCAN", "program": "dft", "energy_above_hull_meV_per_atom": 0, "magnetic_order": "none"}, "notes_on_the_results": {"notes": ["Relaxing moves Mg atoms by up to 1.7 Å, so the values are of a face that has rearranged, and may no longer end as it was cut."]}, "run_times": {"this_property": ["The learned potential PET-OMat, first guess at the structure, which DFT may not use (16 atoms): 11 s on 4 vCPUs (AMD EPYC).", "The learned potential PET-OMat, screening and relaxations of candidate slabs, 3 runs (at most 128 atoms): from 77 s (1 face) to 6.0 min (16 faces) on 16 vCPUs (AMD EPYC), summing to 9.4 min.", "r²SCAN relaxation in a fixed cell, 6 runs (9 k-points, cell with vacuum): from 19 s (32 atoms, 6 steps) to 26 s (48 atoms, 6 steps) on 16 vCPUs (AMD EPYC), summing to 2.2 min.", "r²SCAN single point, 6 runs (cell with vacuum): from 12 s (32 atoms, 12 k-points) to 23 s (48 atoms, 16 k-points) on 16 vCPUs (AMD EPYC), summing to 1.8 min.", "r²SCAN single point, 6 runs: from 14 s (16 atoms, 48 k-points) to 21 s (16 atoms, 4×4×4 k-mesh) on 4 vCPUs (AMD EPYC), summing to 1.7 min.", "r²SCAN single point with band energies, 3 runs (48 atoms, bands at 20 k-points, cell with vacuum): from 34 s (12 k-points) to 45 s (16 k-points) on 16 vCPUs (AMD EPYC), summing to 2.0 min.", "r²SCAN single point with band energies, 2 runs (16 atoms, bands at 1 k-point): 15 s (36 k-points) and 19 s (60 k-points) on 4 vCPUs (AMD EPYC).", "HSE06 single point with band energies (16 atoms, 60 k-points, bands at 10 k-points): 34 s on 16 vCPUs (AMD EPYC).", "HSE06 single point, 3 runs (32 atoms, 4 k-points, cell with vacuum): 23 to 31 s each on 16 vCPUs (AMD EPYC), summing to 82 s.", "Together these used 4.8 vCPU-hours.", "These runs were for 3 cuts of its faces together."]}}